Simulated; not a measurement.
{"formula": "Ca2Au3In", "space_group": "Fmmm", "property": "Bader charges", "method": {"name": "r²SCAN, with Bader's analysis of the density", "program": "our DFT code", "known_error": "In our tests on over 100 crystals, our DFT code's and VASP's mean charges of an element differed by 0.01 e in the median, and by about 0.3 e at most, in perchlorates, where our DFT code's match a calculation with all the electrons."}, "notes": ["Sites are numbered by element in the order of the structure's list, and are given only where an element's atoms differ by 0.05 e or more.", "A Bader charge is not an oxidation state: in a salt it's usually smaller, and in an alloy it also counts how the atoms share the space.", "Our own script averages the atoms' charges, and gives any maximum of the density on a bond between two like atoms of a non-metal or metalloid to those atoms.", "Electrons between the atoms, as in an electride, count as an atom's unless the density has a maximum there.", "The values leave out spin–orbit coupling."], "structure": {"cell": {"a": 7.123, "b": 9.549, "c": 16.374}, "sites": [["Ca", "8f", 0.25, 0.25, 0.25], ["Ca", "8g", 0.2409, 0, 0], ["Au", "8i", 0, 0, 0.1673], ["Au", "16m", 0, 0.2471, 0.4156], ["In", "8i", 0, 0, 0.3334]], "relaxed_in": "r²SCAN", "starting_structure": "a calculated one from the Alexandria database"}, "values": {"mean_charges_e": {"Ca": 1.43, "Au": -0.96, "In": 0.01}, "charges_of_unlike_sites_e": {"Au1": -1.05, "Au2": -0.91}, "mean_basin_volumes_Å3": {"Ca": 13.9, "Au": 28.9, "In": 24.7}}, "ground_state": {"method": "r²SCAN", "program": "our DFT code", "energy_above_hull_meV_per_atom": 57, "magnetic_order": "none"}, "run_times": {"this_property": ["Our DFT code, r²SCAN single point with Bader charges (12 atoms, 320 k-points): 16 s on 16 vCPUs (Intel Xeon)."]}}